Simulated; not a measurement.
{"formula": "CsBC3ClF9", "space_group": "P2_13", "property": "pair of antisites", "of": {"defect": "B and Cs on each other's sites", "charge": 0}, "method": {"name": "r²SCAN supercell, relaxed in a fixed cell", "program": "dft", "known_error": "It wasn't checked against measurement; in our tests larger cells changed it by up to 0.52 eV, and may change it by more where the two atoms aren't neighbours or leave their sites."}, "notes": ["Only the neutral defect was calculated, though in a crystal with a gap a charged one may cost less.", "The remaining notes are on the crystal's structure and ground state.", "The gap of a halide in r²SCAN is typically 25 to 35% too narrow, by our tests."], "values": {"energy_to_exchange_two_nearby_atoms_eV": null}, "structure": {"cell": {"a": 9.706}, "sites": [["Cs", "4a", 0.0551, 0.0551, 0.0551], ["B", "4a", 0.508, 0.508, 0.508], ["C", "12b", 0.0097, 0.9289, 0.6473], ["Cl", "4a", 0.6198, 0.6198, 0.6198], ["F", "12b", 0.0131, 0.7418, 0.9497], ["F", "12b", 0.0582, 0.3065, 0.8432], ["F", "12b", 0.0961, 0.1969, 0.3614]], "relaxed_in": "r²SCAN", "starting_structure": "a measured one from the Crystallography Open Database"}, "ground_state": {"method": "r²SCAN", "program": "dft", "energy_above_hull_meV_per_atom": 345, "magnetic_order": "none"}, "notes_on_the_results": {"notes": ["Its energy isn't settled. Of the 73 atoms over 5.1 Å away, it moves 3 by more than the 0.5 Å that is allowed. The largest such move is F's 0.63 Å, so the supercell may be too small for it, or the crystal unstable. In a supercell of 120 atoms that repeats every 13.7 Å, the calculation gave 4.95 eV for the exchange of B–Cs (4.31 Å). A lone swap's energy in this crystal may be very different, so nothing here counts as a value. A learned potential (PET-OMat) finds the crystal itself ready to distort, which may be its own error, so DFT started from the undistorted crystal. Other minima weren't looked for, and one may be lower."]}, "run_times": {"this_property": ["The learned potential PET-OMat, relaxations of a supercell with an antisite pair (120 atoms, 1 defect position): 2.9 min on 16 vCPUs (AMD EPYC).", "r²SCAN relaxation in a fixed cell, 2 runs (120 atoms, 4 k-points): 59 s (8 steps) and 4.4 min (40 steps) on 16 vCPUs (AMD EPYC).", "r²SCAN single point, 3 runs (120 atoms): from 46 s to 53 s (both of those: 4 k-points, spin-polarised) on 16 vCPUs (AMD EPYC), summing to 2.5 min.", "r²SCAN single point, 2 runs (60 atoms): 23 s (2×2×2 k-mesh) and 24 s (16 k-points) on 4 vCPUs (AMD EPYC).", "Together these used 2.9 vCPU-hours.", "Its runs, timed or not, include those on the perfect crystal."]}}